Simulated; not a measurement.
{"formula": "ZnInPS", "space_group": "R3m", "property": "phonon spectrum", "method": {"name": "harmonic phonons by finite displacements in r²SCAN", "program": "The DFT code for the forces and phonopy 4.13 for the interpolation, with our own scripts for the force constants and sums", "known_error": "In our tests of r²SCAN on insulators without moments, the highest optical frequency at Γ, without any longitudinal shift, was typically 1.3% from the measured one (91 crystals) and the entropy at 298 K 1.2% (62), with nine in ten within about 6 and 4%, but one soft polar mode was 30% too low."}, "notes": ["The force constants are from frozen waves at 8 distinct wavevectors, on a superlattice that is at least 16 Å across.", "The LO–TO splitting is from Born charges and ε∞ found by perturbation theory with r²SCAN.", "The optical frequencies at Γ are without the shift of the longitudinal modes.", "The sums over the modes are given whether or not the crystal survives to each temperature, and leave out anharmonicity and thermal expansion.", "An instability between the calculated wavevectors could be missed, as could a weak one to a uniform strain.", "The Debye temperature is that of a Debye spectrum with the same mean frequency, and can lie far from the usual one, which rests on the sound waves.", "The dispersion's lines are in the reciprocal axes of the conventional cell, and run from Γ up to the wave that doubles the primitive cell. A point with * is interpolated, which is least sure for the lowest branches, and can make a real mode imaginary. At ζ = 0 the longitudinal modes have their shift for that direction.", "Wavevectors q are in the reciprocal axes of the conventional cell.", "The remaining notes are on the crystal's structure and ground state.", "The gap in r²SCAN is typically 20 to 30% too narrow, by our tests."], "structure": {"cell": {"a": 4.033, "c": 19.538}, "sites": [["Zn", "3a", 0, 0, 0], ["In", "3a", 0, 0, 0.4977], ["P", "3a", 0, 0, 0.1196], ["S", "3a", 0, 0, 0.6279]], "relaxed_in": "r²SCAN", "starting_structure": "a calculated one from the Alexandria database"}, "values": {"has_imaginary_modes": false, "highest_frequency_cm-1": 382, "optical_frequencies_at_gamma_cm-1": [61, 61, 181, 206, 206, 275, 339, 339, 345], "highest_longitudinal_frequency_at_gamma_cm-1": 366, "frequencies_at_zone_boundary_cm-1": {"q = (0, 0, 3/2)": [44, 44, 56, 56, 114, 142, 207, 207, 321, 339, 339, 356], "q = (0, 1/2, 1)": [54, 56, 80, 83, 167, 196, 218, 252, 281, 336, 352, 366], "q = (1/2, 0, 1/2)": [62, 82, 87, 104, 151, 177, 220, 264, 288, 338, 351, 370]}, "dispersion_cm-1": {"(ζ, 0, 0)": {"ζ = 0": [0, 0, 0, 61, 61, 181, 206, 238, 275, 339, 345, 366], "ζ = 3/8*": [59, 72, 80, 100, 142, 180, 217, 262, 284, 337, 350, 371], "ζ = 3/4": [60, 66, 73, 95, 122, 159, 214, 246, 294, 343, 345, 368], "ζ = 9/8*": [39, 60, 64, 74, 97, 155, 209, 224, 304, 341, 347, 358], "ζ = 3/2": [54, 56, 80, 83, 167, 196, 218, 252, 281, 336, 352, 366]}, "(ζ, ζ, 0)": {"ζ = 0": [0, 0, 0, 61, 61, 181, 206, 238, 275, 339, 345, 366], "ζ = 1/6*": [50, 75, 82, 99, 116, 172, 218, 257, 282, 336, 349, 371], "ζ = 1/4": [67, 85, 95, 105, 143, 175, 231, 258, 283, 335, 350, 377], "ζ = 1/3*": [70, 87, 96, 99, 153, 179, 241, 253, 283, 336, 346, 382], "ζ = 1/2": [54, 56, 80, 83, 167, 196, 218, 252, 281, 336, 352, 366]}, "(0, 0, ζ)": {"ζ = 0": [0, 0, 0, 61, 61, 181, 206, 206, 320, 339, 339, 357], "ζ = 3/8*": [15, 15, 37, 61, 61, 177, 206, 206, 321, 339, 339, 356], "ζ = 3/4*": [29, 29, 60, 60, 71, 166, 207, 207, 321, 339, 339, 356], "ζ = 9/8*": [39, 39, 58, 58, 99, 152, 207, 207, 321, 339, 339, 356], "ζ = 3/2": [44, 44, 56, 56, 114, 142, 207, 207, 321, 339, 339, 356]}}, "density_of_states": {"bin_width_cm-1": 20, "percent_of_modes": [0, 1, 4, 14, 14, 3, 2, 5, 6, 2, 4, 5, 7, 1, 8, 1, 7, 11, 7, 0]}, "mean_frequency_cm-1": 202, "mean_frequency_by_element_cm-1": {"Zn": 130, "In": 128, "P": 314, "S": 237}, "debye_temperature_of_the_mean_frequency_K": 388, "widest_gap_cm-1": 14, "branch_groups": [{"branches": 6, "range_cm-1": [0, 196], "kinetic_energy_percent": {"Zn": 44, "In": 43}}, {"branches": 2, "range_cm-1": [206, 264], "kinetic_energy_percent": {"S": 87, "Zn": 11}}, {"branches": 1, "range_cm-1": [275, 321], "kinetic_energy_percent": {"S": 84}}, {"branches": 3, "range_cm-1": [335, 382], "kinetic_energy_percent": {"P": 84}}], "zero_point_energy_meV_per_atom": 37.6, "vibrational_free_energy_meV_per_atom": {"50 K": 37, "100 K": 33, "200 K": 15, "298 K": -13, "600 K": -140, "1000 K": -368}, "vibrational_entropy_J_per_K_mol_atoms": {"50 K": 4.0, "100 K": 11.0, "200 K": 22.9, "298 K": 31.6, "600 K": 48.1, "1000 K": 60.6}, "isochoric_heat_capacity_J_per_K_mol_atoms": {"50 K": 7.0, "100 K": 13.7, "200 K": 20.4, "298 K": 22.6, "600 K": 24.3, "1000 K": 24.7}, "isochoric_specific_heat_at_298_K_J_per_g_K": 0.372, "mean_on_site_force_constant_N_per_m": {"Zn": 82, "In": 167, "P": 196, "S": 113}, "rms_displacement_along_one_axis_at_298_K_Å": {"Zn": 0.114, "In": 0.101, "P": 0.096, "S": 0.096}, "rms_displacement_along_one_axis_at_0_K_Å": {"Zn": 0.05, "In": 0.041, "P": 0.049, "S": 0.051}, "rms_displacement_by_axis_at_298_K_Å": {"Zn": {"c": 0.103, "perpendicular to c": 0.119}, "In": {"c": 0.105, "perpendicular to c": 0.1}, "P": {"c": 0.095, "perpendicular to c": 0.096}, "S": {"c": 0.093, "perpendicular to c": 0.097}}}, "ground_state": {"method": "r²SCAN", "program": "dft", "energy_above_hull_meV_per_atom": 67, "magnetic_order": "none"}, "notes_on_the_results": {"notes": ["The zone's boundary is listed only where a wave doubles the cell. The softest mode there has 71% of its kinetic energy on In and 17% on P, and moves the atoms mostly perpendicular to c."]}, "run_times": {"this_property": ["r²SCAN single point, 29 runs: from 10 s (4 atoms, 256 k-points) to 25 s (8 atoms, 128 k-points) on 4 vCPUs (AMD EPYC), summing to 8.1 min.", "r²SCAN single point, 28 runs (16 atoms, 64 k-points): 9 to 29 s each on 16 vCPUs (AMD EPYC), summing to 6.2 min.", "r²SCAN DFPT permittivity and Born charges with their ground state (4 atoms, 256 k-points, 864-point k-mesh for the density and further k-points of its own for the field's response): 45 s on 4 vCPUs (AMD EPYC).", "phonopy, phonon spectrum and thermal properties from given force constants (4 atoms): 2 s on 4 vCPUs (AMD EPYC).", "phonopy, phonon density of states from given force constants (4 atoms): 2 s on 4 vCPUs (AMD EPYC).", "phonopy, phonon dispersion from given force constants (4 atoms): 2 s on 4 vCPUs (AMD EPYC).", "Together these used 2.3 vCPU-hours."]}}